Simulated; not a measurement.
{"formula": "Hf3CSe3", "space_group": "P2_1/m", "property": "orbital make-up of the electronic states", "method": {"name": "r²SCAN, with Löwdin's projections of the states", "program": "our DFT code", "known_error": "In our tests on 61 crystals, our DFT code and VASP agreed within 0.05 eV on a centre and 1 point on a share nine times in ten, but another choice of orbitals often changes a share by 10 to 60% of itself, and typically moves a centre by 0.1 eV, or by 0.3 for an early metal's d and 0.7 for a metal's p."}, "notes": ["Our DFT code projects the states on free atoms' orbitals, made orthogonal by Löwdin's method, and our own script averages over energy, so counts and shares are approximate.", "A shell's centre is the mean energy of the middle 80% of its filled states, over all its element's atoms, and its marks are the means around their 10% and 90% points. Its count includes its share of the bonds, so a formally empty shell has one too.", "Energies are from the Fermi level, and states are counted down to −17 eV. A shell may have gaps between its marks, so its centre is a mean and needn't be a level. Weight in a distant band can pull a mark far out, and the centre too.", "Densities of states are of both spins, and are converged to about 5%, except beside narrow peaks and in dips. Those at the Fermi level are averaged over about 0.1 eV, so beside a steep edge they take in its tail.", "The rest of the states lies in shells that aren't named, such as most elements' outer s, or in no orbital, as between the atoms. Most metals' empty p shells aren't projected on, so their neighbours' counts and shares take in part of that weight.", "These states are calculated without spin–orbit coupling, which would split Hf 5d and Se 4p."], "values": {"filled_shells": {"Hf 5d": {"electrons_per_atom": 2.9, "centre_eV": null, "lower_mark_eV": null, "upper_mark_eV": -0.9}, "C 2p": {"electrons_per_atom": 3.4, "centre_eV": -3.93, "lower_mark_eV": -5.8, "upper_mark_eV": -2.9}, "Se 4p": {"electrons_per_atom": 4.5, "centre_eV": -3.66, "lower_mark_eV": -5.7, "upper_mark_eV": -1.8}}, "states_at_the_fermi_level_per_eV_per_atom": 0.2, "mean_states_per_eV_per_atom_in_ranges_from_the_fermi_level": {"−1.5 to 0 eV": 0.23, "−0.3 to 0 eV": 0.2, "0 to 0.3 eV": 0.17, "0 to 1.5 eV": 0.3}, "shares_at_the_fermi_level_percent": {"Hf 5d": 78, "Se 4p": 16, "C 2p": 3, "the rest": 3}, "states_at_the_fermi_level_per_eV_per_atom_of_its_element": {"Hf 5d": 0.37, "C 2p": 0.037, "Se 4p": 0.074}}, "structure": {"cell": {"a": 7.443, "b": 3.553, "c": 10.285, "beta": 90.93}, "sites": [["Hf", "2e", 0.0946, 0.25, 0.3929], ["Hf", "2e", 0.1172, 0.25, 0.8415], ["Hf", "2e", 0.6818, 0.25, 0.3795], ["C", "2e", 0.119, 0.25, 0.6217], ["Se", "2e", 0.141, 0.25, 0.1267], ["Se", "2e", 0.6199, 0.25, 0.6317], ["Se", "2e", 0.6256, 0.25, 0.1272]], "relaxed_in": "r²SCAN", "starting_structure": "a calculated one from the Alexandria database"}, "ground_state": {"method": "r²SCAN", "program": "our DFT code", "energy_above_hull_meV_per_atom": 29, "magnetic_order": "none"}, "notes_on_the_results": {"notes": ["Part of Hf 5d lies far down, among the s bands, which pull its lower mark down to −10.4 eV, and can pull its centre too, which comes out at −3.90 eV, so neither is given as a value.", "Within 1.5 eV of the Fermi level the density of states, per eV and atom and averaged over about 0.1 eV, is highest (0.43) at +0.75 eV. Within 1.5 eV of the Fermi level it is lowest (0.10) at −0.40 eV."]}, "run_times": {"this_property": ["Our DFT code, r²SCAN single point with density of states (14 atoms, 200 k-points, 1,197-point k-mesh for the density of states): 1.9 min on 16 vCPUs (Intel Xeon)."]}}